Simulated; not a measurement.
{"formula": "Cu2Se3O6", "space_group": "P-1", "property": "orbital make-up of the electronic states", "method": {"name": "r²SCAN+rVV10, with Löwdin's projections of the states", "program": "our DFT code", "known_error": "In our tests on 61 crystals, our DFT code and VASP agreed within 0.05 eV on a centre and 1 point on a share nine times in ten, but another choice of orbitals often changes a share by 10 to 60% of itself, and typically moves a centre by 0.1 eV, or by 0.3 for an early metal's d and 0.7 for a metal's p."}, "notes": ["Our DFT code projects the states on free atoms' orbitals, made orthogonal by Löwdin's method, and our own script averages over energy, so counts and shares are approximate.", "A shell's centre is the mean energy of the middle 80% of its filled states, over all its element's atoms, and its marks are the means around their 10% and 90% points. Its count includes its share of the bonds, so a formally empty shell has one too.", "What a shell has below the lowest energy that is counted, as in the 2s bands of N, O and F, is left out, so its count can be short.", "Energies are from the valence-band top, and states are counted down to −12 eV. A shell may have gaps between its marks, so its centre is a mean and needn't be a level. Weight in a distant band can pull a mark far out, and the centre too.", "The shares of the highest filled and the lowest empty state are means over any states that are degenerate with them. Those within 0.3 eV can differ, since a flatter band nearby can outweigh that state.", "The rest of the states lies in shells that aren't named, such as most elements' outer s, or in no orbital, as between the atoms. Most metals' empty p shells aren't projected on, so their neighbours' counts and shares take in part of that weight.", "These states are calculated without spin–orbit coupling, which would split Se 4p.", "The remaining notes are on the crystal's structure and ground state.", "r²SCAN binds monovalent Cu in oxides too weakly against divalent Cu and the metal, by about 0.1 eV for each Cu atom in our test against measurement. So it makes Cu₂O unstable against CuO and Cu, though the real one is stable.", "Without a U, the gap in r²SCAN+rVV10 of a compound with moments on an open d shell can be several times too narrow.", "r²SCAN+rVV10 can choose the wrong magnetic order, or give one to a crystal that really has none."], "structure": {"cell": {"a": 5.773, "b": 6.412, "c": 9.527, "alpha": 90.26, "beta": 91.57, "gamma": 107.16}, "sites": [["Cu", "2i", 0.0631, 0.3251, 0.4084], ["Cu", "2i", 0.2957, 0.6055, 0.0315], ["Se", "2i", 0.0678, 0.9302, 0.8622], ["Se", "2i", 0.3885, 0.8243, 0.3489], ["Se", "2i", 0.3864, 0.4846, 0.6935], ["O", "2i", 0.0478, 0.6709, 0.9176], ["O", "2i", 0.132, 0.9306, 0.6883], ["O", "2i", 0.1536, 0.645, 0.4333], ["O", "2i", 0.2811, 0.8133, 0.1817], ["O", "2i", 0.3861, 0.3093, 0.3698], ["O", "2i", 0.449, 0.4897, 0.8725]], "relaxed_in": "r²SCAN+rVV10", "starting_structure": "a calculated one from the Alexandria database"}, "values": {"filled_shells": {"Cu 3d": {"electrons_per_atom": 9.3, "centre_eV": -2.06, "lower_mark_eV": -4.7, "upper_mark_eV": -1.0}, "Se 4p": {"electrons_per_atom": 2.6, "centre_eV": -5.08, "lower_mark_eV": -7.7, "upper_mark_eV": -0.9}, "O 2p": {"electrons_per_atom": 4.7, "centre_eV": -4.69, "lower_mark_eV": -7.4, "upper_mark_eV": -1.9}}, "shares_within_0.3_eV_of_the_valence_band_top_percent": {"Cu 3d": 44, "Se 4p": 28, "O 2p": 22, "the rest": 5}, "shares_within_0.3_eV_of_the_conduction_band_bottom_percent": {"Cu 3d": 39, "Se 4p": 28, "O 2p": 27, "the rest": 6}, "shares_of_the_highest_filled_state_percent": {"Cu 3d": 47, "O 2p": 24, "Se 4p": 23, "the rest": 6}, "shares_of_the_lowest_empty_state_percent": {"Se 4p": 44, "O 2p": 27, "Cu 3d": 23, "the rest": 5}}, "ground_state": {"method": "r²SCAN+rVV10", "program": "our DFT code", "energy_above_hull_meV_per_atom": 137, "magnetic_order": "antiferromagnetic"}, "run_times": {"this_property": ["Our DFT code, r²SCAN+rVV10 single point with density of states (44 atoms, 90 k-points, 270-point k-mesh for the density of states, spin-polarised): 11 min on 16 vCPUs (AMD EPYC)."]}}